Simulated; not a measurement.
{"formula": "CoFe5(PO4)6", "space_group": "R3", "property": "effective masses", "method": {"name": "r²SCAN+U without spin–orbit coupling or phonons, as the bare bands' conductivity masses, averaged over each edge's carriers at 300 K", "program": "The DFT code and BoltzTraP2 26.3.1"}, "notes": ["A carrier's mass is the harmonic mean over directions.", "The distance to the next band is the least at one k-point, among the states within 0.1 eV of the edge.", "A density-of-states mass is that of one band with both spins which would hold as many carriers.", "The moments are held in their order, which a real crystal may have lost at 300 K. Another order, even of nearly the same energy, can halve or double a heavy mass.", "Values are capped at 50 mₑ. A heavier mass is only rough, and the interpolation's noise can make it far too light.", "These masses can depend strongly on the U, and with the same U two codes differed by a quarter in one of our tests. Real carriers in such a crystal may hop as small polarons, which are left out.", "Coordinates of k are in the reciprocal axes of the conventional cell.", "The remaining notes are on the crystal's structure and ground state.", "In our tests on oxides, the gap in r²SCAN with a U missed measured ones by 0.5 eV on average, and was about as often too wide as too narrow.", "r²SCAN+U can choose the wrong magnetic order, or give one to a crystal that really has none."], "caution": "Some of these results are doubtful; see the notes after them.", "structure": {"cell": {"a": 8.568, "c": 20.079}, "sites": [["Co", "3a", 0, 0, 0.0007], ["Fe", "3a", 0, 0, 0.1462], ["Fe", "3a", 0, 0, 0.2937], ["Fe", "3a", 0, 0, 0.5011], ["Fe", "3a", 0, 0, 0.6481], ["Fe", "3a", 0, 0, 0.7946], ["P", "9b", 0, 0.2977, 0.8983], ["P", "9b", 0.0348, 0.6667, 0.064], ["O", "9b", 0.0101, 0.1774, 0.5764], ["O", "9b", 0.0097, 0.8329, 0.075], ["O", "9b", 0.0118, 0.2057, 0.9611], ["O", "9b", 0.0107, 0.8063, 0.4595], ["O", "9b", 0.1393, 0.6773, 0.0019], ["O", "9b", 0.1425, 0.4613, 0.5032], ["O", "9b", 0.1667, 0.4883, 0.886], ["O", "9b", 0.1664, 0.6765, 0.3864]], "relaxed_in": "r²SCAN+U (U = 2.3 eV on Co and 2.5 eV on Fe)", "starting_structure": "a calculated one from the Alexandria database"}, "values": {"electron_mass_mₑ": "over 50", "electron_masses_by_direction_mₑ": {"in the ab plane": "over 50", "along c": "over 50"}, "electron_density_of_states_mass_mₑ": 18, "effective_density_of_conduction_states_at_300_K_per_cm3": 2e+21, "conduction_bottom_at": "zone-boundary point k = (0, 0.5, 1)", "distance_to_the_next_conduction_band_of_its_spin_eV": 0.0, "distance_to_the_conduction_bottom_of_the_other_spin_eV": 0.3, "hole_mass_mₑ": 4.5, "hole_masses_by_direction_mₑ": {"in the ab plane": 3.4, "along c": 13}, "hole_density_of_states_mass_mₑ": 4.9, "effective_density_of_valence_states_at_300_K_per_cm3": 2.7e+20, "valence_top_at": "zone-boundary point k = (0, 0, 1.5)", "distance_to_the_next_valence_band_of_its_spin_eV": 0.01, "distance_to_the_valence_top_of_the_other_spin_eV": 0.01}, "ground_state": {"method": "r²SCAN+U", "program": "dft", "energy_above_hull_meV_per_atom": 48, "magnetic_order": "ferrimagnetic", "kind_of_order_is_decided_in_this_method": false}, "notes_on_the_results": {"notes": ["Electrons, whose edge lies at the zone-boundary point k = (0, 0.5, 1): 66 mₑ in the ab plane and 160 along c, with a harmonic mean of 82. Their density-of-states mass, that of one band with both spins which would hold as many carriers as all their valleys do, is 18.5 mₑ. At the edge's own wavevector, the next band of its spin lies 0.05 eV higher. Among the states within 0.1 eV of the edge, that vertical distance falls to zero. The other spin's edge lies about 0.30 eV higher.", "The gap of these bands, 1.68 eV, is well under HSE06's, 2.94, but HSE06 can overstate the gaps of such compounds, so either may be the nearer."], "on_the_method": {"known_error": "We have no test on magnets or on bands as narrow as its electrons' and holes', whose masses depend strongly on the functional and the U, and whose real carriers often hop as small polarons."}}, "run_times": {"this_property": ["r²SCAN+U single point with band energies, 6 runs (36 atoms, 98 k-points, spin-polarised): from 35 s (bands at 1 k-point) to 5.8 min (bands at 320 k-points) on 16 vCPUs (AMD EPYC), summing to 17 min.", "BoltzTraP2, band interpolation and Boltzmann transport (36 atoms, 25 bands, 321 irreducible k-points): 8 s on 4 vCPUs (Intel Xeon).", "Together these used 4.5 vCPU-hours."]}}